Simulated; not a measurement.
{"subject": "A step of wet etching: the Si–O bond of Si(OSiH₃)F₂–OSiH₃, attacked in water by HF with H₃O⁺, with 3 further water molecules", "context": "The cluster is a free molecule that stands for one site of SiO₂, with no lattice to hold it. The etchant is met in acidified HF. Clusters and etchants are crossed systematically, so this needn't be a workable etch, and one step's rate isn't a film's etch rate.", "cluster_smiles": "F[Si:1](F)(O[SiH3])[O:2][SiH3]", "etchant_smiles": "[FH:3].[OH3+]", "numbered_atoms": "1 is the centre, 2 leaves it, and 3 or an atom like it attacks. Protons on N, O, S and halogens are free to move, so the names are of the starting forms.", "total_charge": 1, "method": {"search": "A learned potential (OrbMol-v2), with a correction for the solvent that we fitted to DFT, searched at random for the complexes, intermediates and saddles, with protons passing directly or by way of the other molecules. It kept only paths on which the named etchant breaks the named bond, though a water may bind the centre too, and which leave the cluster's other bonds whole. So an attack by another of the molecules, on another bond or on a capping group may be faster. Most of that search ran on a quicker network that we taught to copy the potential, which then refined the lowest. All structures are closed shells, so no path by way of radicals, or of the solid's own electrons and holes, was searched.", "structures_and_vibrations": "B3LYP-D4 in PySCF, in a C-PCM continuum of water with SMD's radii (but at least 2 Å for metals), then converged the lowest candidates, followed each saddle downhill to both its ends by relaxations in short steps, and gave the vibrations, by differences of its forces. Its basis is def2-SVP on H to F, and def2-TZVP on heavier atoms without the main groups' f functions, with diffuse functions on N, chalcogens and halogens. Every structure, vibration and energy here is from DFT or beyond. ", "energies": "Final energies are single points by PySCF, in the def2-TZVPD basis with density fitting, in SMD's continuum of water at 25 °C, with SMD18's radii for Br and I and at least 2 Å for each metal. Elements past Kr have def2's scalar-relativistic core potentials, and there is no other relativity, no spin–orbit coupling and no counterpoise correction. The second continuum is C-PCM, with 1.2 times the van der Waals radii (1.32 Å for H, and at least 2.4 Å for metals) and no surface tensions. The values in a vacuum are on the same structures. There most ions with two or more negative charges don't bind their last electrons, which only the basis holds in. CCSD(T) is a composite estimate of its basis limit in a vacuum, with ωB97M-V's solvation energy added: Hartree–Fock in quadruple zeta, MP2's correlation extrapolated from triple and quadruple zeta (both by PySCF), and Psi4's DLPNO-CCSD(T) less its local MP2 in triple zeta, with its normal cut-offs, but for a tight one on pairs and looser ones on triples. The bases are jun-cc-pV(n+d)Z for H, B to F and Al to Cl, cc-pwCVnZ for the d block, and aug-cc-pwCVnZ less its highest diffuse shell for the heavier p block, with core potentials from Cu on. The d block's outer cores and the heavier p block's d shells are correlated, and other cores are frozen. On 14 small reactions of ours, the local approximation was 0.014 eV (0.6% of their mean size) from canonical CCSD(T) on average, and at most 0.04 eV (3%), and bound every complex a little too weakly.", "charges_and_bond_orders": "Charges, Wiberg's bond orders (both in intrinsic atomic orbitals) and frontier levels are ωB97M-V's in SMD. Atoms are numbered by their lines in that point's own structure, and angles are in degrees.", "free_energies": "A free energy adds to each method's energy the zero-point and thermal terms of a rigid rotor and harmonic oscillator, with Grimme's free-rotor entropy for soft modes, at 1 mol/L. Each state is the lowest arrangement that was found for it, with no symmetry number or entropy of conformers, so values are for one bond. Changes of conformer and of hydrogen bonds, the moves of protons away from an intermediate's centre or within the reactants' and products' complexes, and a metal's uptake of water are all taken to be fast.", "barriers_and_rates": "The barrier is the largest rise in free energy along the path, from the separate reactants, their complex, or any intermediate that is reached before that rise's top. B3LYP-D4, with estimated thermal terms, judges which minima off the path are so reached. But where such a minimum seemed deep enough to raise the barrier, and its way in lay within about 30 kJ/mol of that top, ωB97M-V at 25 °C settles it for all methods. Every method's barrier is along the path that is lowest by ωB97M-V, which needn't be its own lowest. Rates are Eyring's, with no tunnelling or recrossing. The continuum is that of pure water at 25 °C at every temperature, which is a rough stand-in for a hot or concentrated bath, and its own entropy is counted in the energy. Bringing molecules together costs a gas's entropy here, so a barrier from the separate reactants probably grows too fast with temperature, by roughly 15 kJ/mol in 100 K, and these rates give no reliable activation energy."}, "known_errors": "These calculations missed their check against measurements, in every method. On 31 measured rates of molecules in water, ωB97M-V's barriers are 13 kJ/mol (17%) off on average, which is over a hundredfold in rate. It orders 49 of 53 clearly different pairs of molecules' rates rightly, but its differences are about as far off as the measured ones are large. Against 19 etch rates of Si, Ge and their compounds, each taken as one site's barrier, it's 27 kJ/mol (30%) off, and orders only 16 of 21 clear pairs rightly, so it doesn't predict selectivities. Its 22 activation energies are 30 kJ/mol (51%) too low on average. No molecule tested an oxidation, fluoride's attack on Si, or any bond of Si or Ge but Si–O, and nothing tested HfO₂, ZrO₂, a low-k film or any III–V compound but AlN. For Si–O bonds, ωB97M-V's barriers are 13 kJ/mol (19%) too high on average for four methylsiloxanes with H₃O⁺ and OH⁻, but 30 (30%) too low against six etch rates of silica. In our own tests, three new searches in place of the one, with an earlier and less thorough way of following them up, moved 102 barriers by 4 kJ/mol (6%) on average, 13 of them by over 10, and by at most 26. Converging and vibrating the structures again in a triple-zeta basis on every atom moved 21 smaller cases' barriers by 1.2 kJ/mol (1.4%) on average, and by at most 4. The forces leave out the grid's response. Adding it, on a finer grid, moved 34 structures' free energies by 0.3 kJ/mol on average (0.4% of a typical barrier), and by at most 3.", "separate_reactants": {"about": "The zero of every level is the cluster alone at 1 mol/L, and the etchant together with its waters at 1 mol/L, each in the continuum. That leaves out the coming together of HF and H₃O⁺ from a dilute bath, whose free energy is +21 kJ/mol by ωB97M-V at 1 mol/L, from three waters round each.", "cluster": {"centre": "Si2", "centre's_charge": 2.09, "centre's_neighbours": [{"atoms": "Si2–O6", "group": "O(Si), which leaves", "length_ang": 1.59, "bond_order": 0.78, "charge": -1.02, "hydrogen_bonds_accepted": 0}, {"atoms": "Si2–F1", "group": "F", "length_ang": 1.597, "bond_order": 0.64, "charge": -0.58, "hydrogen_bonds_accepted": 0, "angle_from_the_leaving_atom": 109}, {"atoms": "Si2–F3", "group": "F", "length_ang": 1.596, "bond_order": 0.64, "charge": -0.58, "hydrogen_bonds_accepted": 0, "angle_from_the_leaving_atom": 109}, {"atoms": "Si2–O4", "group": "O(Si)", "length_ang": 1.589, "bond_order": 0.78, "charge": -1.02, "hydrogen_bonds_accepted": 0, "angle_from_the_leaving_atom": 115}], "highest_filled_eV": -11.351, "lowest_empty_eV": 0.655, "imaginary_modes_counted_as_real_per_cm": ["36i"]}, "etchant_with_its_waters": {"molecules": "HF + H₃O⁺ + 3 H₂O", "highest_filled_eV": -12.274, "imaginary_modes_counted_as_real_per_cm": ["30i"]}}, "mechanism": "associative: the centre takes a new group, and the bond breaks afterwards", "lowest_path_found": [{"point": "the reactants' complex", "molecules": "Si₃H₆O₂F₂ + HF + H₃O⁺ + 3 H₂O", "free_energy_at_25_C_kJ_per_mol": {"ωB97M-V": 36.3, "PBE0-D3(BJ)": 35.4, "r²SCAN-D4": 33.3, "LC-ωPBE-D3(BJ)": 35.7, "CCSD(T)": 40.9, "ωB97M-V in C-PCM": 44.5}, "energy_without_thermal_terms_by_ωB97M-V_kJ_per_mol": -25.0, "centre": "Si2", "centre's_charge": 2.07, "centre's_neighbours": [{"atoms": "Si2–O6", "group": "O(Si), which leaves", "length_ang": 1.586, "bond_order": 0.79, "charge": -1.01, "hydrogen_bonds_accepted": 0}, {"atoms": "Si2–F1", "group": "F", "length_ang": 1.6, "bond_order": 0.64, "charge": -0.57, "hydrogen_bonds_accepted": 0, "angle_from_the_leaving_atom": 109}, {"atoms": "Si2–F3", "group": "F", "length_ang": 1.599, "bond_order": 0.64, "charge": -0.57, "hydrogen_bonds_accepted": 0, "angle_from_the_leaving_atom": 110}, {"atoms": "Si2–O4", "group": "O(Si)", "length_ang": 1.589, "bond_order": 0.78, "charge": -1.01, "hydrogen_bonds_accepted": 0, "angle_from_the_leaving_atom": 114}], "imaginary_modes_counted_as_real_per_cm": ["17i"]}, {"point": "saddle 1", "what": "Between the two ends of its descents, Si2–F8 forms and H20 moves from O9 to O10.", "unstable_mode_per_cm": "102i", "that_mode_mostly_changes": ["Si2–F8"], "free_energy_at_25_C_kJ_per_mol": {"ωB97M-V": 47.5, "PBE0-D3(BJ)": 55.6, "r²SCAN-D4": 47.6, "LC-ωPBE-D3(BJ)": 53.2, "CCSD(T)": 59.3, "ωB97M-V in C-PCM": 70.6}, "energy_without_thermal_terms_by_ωB97M-V_kJ_per_mol": -25.6, "centre": "Si2", "centre's_charge": 2.01, "centre's_neighbours": [{"atoms": "Si2–O6", "group": "O(Si), which leaves", "length_ang": 1.623, "bond_order": 0.73, "charge": -1.02, "hydrogen_bonds_accepted": 0}, {"atoms": "Si2–F1", "group": "F", "length_ang": 1.618, "bond_order": 0.61, "charge": -0.58, "hydrogen_bonds_accepted": 0, "angle_from_the_leaving_atom": 118}, {"atoms": "Si2–F3", "group": "F", "length_ang": 1.651, "bond_order": 0.56, "charge": -0.62, "hydrogen_bonds_accepted": 0, "angle_from_the_leaving_atom": 96}, {"atoms": "Si2–O4", "group": "O(Si)", "length_ang": 1.623, "bond_order": 0.73, "charge": -1.02, "hydrogen_bonds_accepted": 0, "angle_from_the_leaving_atom": 122}, {"atoms": "Si2–F8", "group": "F", "length_ang": 2.032, "bond_order": 0.27, "charge": -0.57, "hydrogen_bonds_accepted": 2, "angle_from_the_leaving_atom": 86}], "other_changing_bonds": [{"atoms": "O9–H20", "length_ang": 1.109, "bond_order": 0.52}, {"atoms": "O10–H20", "length_ang": 1.336, "bond_order": 0.31}]}, {"point": "intermediate 1", "what": "an adduct", "molecules": "Si₃H₆O₂F₃⁻ + 2 H₃O⁺ + 2 H₂O", "free_energy_at_25_C_kJ_per_mol": {"ωB97M-V": 40.4, "PBE0-D3(BJ)": 48.6, "r²SCAN-D4": 40.6, "LC-ωPBE-D3(BJ)": 46.9, "CCSD(T)": 47.6, "ωB97M-V in C-PCM": 57.8}, "energy_without_thermal_terms_by_ωB97M-V_kJ_per_mol": -42.3, "centre": "Si2", "centre's_charge": 2.0, "centre's_neighbours": [{"atoms": "Si2–O6", "group": "O(Si), which leaves", "length_ang": 1.683, "bond_order": 0.64, "charge": -0.98, "hydrogen_bonds_accepted": 1}, {"atoms": "Si2–F1", "group": "F", "length_ang": 1.708, "bond_order": 0.49, "charge": -0.61, "hydrogen_bonds_accepted": 0, "angle_from_the_leaving_atom": 90}, {"atoms": "Si2–F3", "group": "F", "length_ang": 1.69, "bond_order": 0.51, "charge": -0.62, "hydrogen_bonds_accepted": 1, "angle_from_the_leaving_atom": 90}, {"atoms": "Si2–O4", "group": "O(Si)", "length_ang": 1.676, "bond_order": 0.65, "charge": -0.99, "hydrogen_bonds_accepted": 1, "angle_from_the_leaving_atom": 119}, {"atoms": "Si2–F8", "group": "F", "length_ang": 1.632, "bond_order": 0.61, "charge": -0.59, "hydrogen_bonds_accepted": 0, "angle_from_the_leaving_atom": 121}]}, {"point": "saddle 2", "what": "Between the two ends of its descents, H19 moves from O11 to O6.", "unstable_mode_per_cm": "478i", "that_mode_mostly_changes": ["O6–H19", "O11–H19"], "free_energy_at_25_C_kJ_per_mol": {"ωB97M-V": 43.0, "PBE0-D3(BJ)": 48.2, "r²SCAN-D4": 39.4, "LC-ωPBE-D3(BJ)": 47.6, "CCSD(T)": 49.9, "ωB97M-V in C-PCM": 56.7}, "energy_without_thermal_terms_by_ωB97M-V_kJ_per_mol": -28.0, "centre": "Si2", "centre's_charge": 2.01, "centre's_neighbours": [{"atoms": "Si2–O6", "group": "O(Si), which leaves", "length_ang": 1.796, "bond_order": 0.49, "charge": -0.91, "hydrogen_bonds_accepted": 1}, {"atoms": "Si2–F1", "group": "F", "length_ang": 1.625, "bond_order": 0.61, "charge": -0.59, "hydrogen_bonds_accepted": 0, "angle_from_the_leaving_atom": 89}, {"atoms": "Si2–F3", "group": "F", "length_ang": 1.709, "bond_order": 0.51, "charge": -0.59, "hydrogen_bonds_accepted": 1, "angle_from_the_leaving_atom": 178}, {"atoms": "Si2–O4", "group": "O(Si)", "length_ang": 1.636, "bond_order": 0.7, "charge": -1.01, "hydrogen_bonds_accepted": 0, "angle_from_the_leaving_atom": 89}, {"atoms": "Si2–F8", "group": "F", "length_ang": 1.634, "bond_order": 0.59, "charge": -0.58, "hydrogen_bonds_accepted": 1, "angle_from_the_leaving_atom": 90}], "other_changing_bonds": [{"atoms": "O6–H19", "length_ang": 1.224, "bond_order": 0.4}, {"atoms": "O11–H19", "length_ang": 1.194, "bond_order": 0.43}]}, {"point": "intermediate 2", "what": "an adduct", "molecules": "Si₃H₇O₂F₃ + H₃O⁺ + 3 H₂O", "free_energy_at_25_C_kJ_per_mol": {"ωB97M-V": 41.4, "PBE0-D3(BJ)": 48.8, "r²SCAN-D4": 42.0, "LC-ωPBE-D3(BJ)": 47.4, "CCSD(T)": 45.8, "ωB97M-V in C-PCM": 50.0}, "energy_without_thermal_terms_by_ωB97M-V_kJ_per_mol": -32.8, "centre": "Si2", "centre's_charge": 2.02, "centre's_neighbours": [{"atoms": "Si2–O6", "group": "OH(Si), which leaves", "length_ang": 1.842, "bond_order": 0.44, "charge": -0.85, "hydrogen_bonds_accepted": 0}, {"atoms": "Si2–F1", "group": "F", "length_ang": 1.618, "bond_order": 0.62, "charge": -0.58, "hydrogen_bonds_accepted": 0, "angle_from_the_leaving_atom": 88}, {"atoms": "Si2–F3", "group": "F", "length_ang": 1.691, "bond_order": 0.53, "charge": -0.59, "hydrogen_bonds_accepted": 1, "angle_from_the_leaving_atom": 178}, {"atoms": "Si2–O4", "group": "O(Si)", "length_ang": 1.629, "bond_order": 0.71, "charge": -1.01, "hydrogen_bonds_accepted": 0, "angle_from_the_leaving_atom": 87}, {"atoms": "Si2–F8", "group": "F", "length_ang": 1.626, "bond_order": 0.6, "charge": -0.58, "hydrogen_bonds_accepted": 1, "angle_from_the_leaving_atom": 88}]}, {"point": "saddle 3", "what": "Between the two ends of its descents, Si2–O6 breaks.", "unstable_mode_per_cm": "160i", "that_mode_mostly_changes": ["Si2–O6"], "free_energy_at_25_C_kJ_per_mol": {"ωB97M-V": 43.8, "PBE0-D3(BJ)": 54.1, "r²SCAN-D4": 50.1, "LC-ωPBE-D3(BJ)": 53.2, "CCSD(T)": 46.9, "ωB97M-V in C-PCM": 50.3}, "energy_without_thermal_terms_by_ωB97M-V_kJ_per_mol": -28.4, "centre": "Si2", "centre's_charge": 2.07, "centre's_neighbours": [{"atoms": "Si2–O6", "group": "OH(Si), which leaves", "length_ang": 2.244, "bond_order": 0.22, "charge": -0.86, "hydrogen_bonds_accepted": 0}, {"atoms": "Si2–F1", "group": "F", "length_ang": 1.599, "bond_order": 0.64, "charge": -0.56, "hydrogen_bonds_accepted": 0, "angle_from_the_leaving_atom": 80}, {"atoms": "Si2–F3", "group": "F", "length_ang": 1.62, "bond_order": 0.61, "charge": -0.59, "hydrogen_bonds_accepted": 0, "angle_from_the_leaving_atom": 176}, {"atoms": "Si2–O4", "group": "O(Si)", "length_ang": 1.61, "bond_order": 0.75, "charge": -1.01, "hydrogen_bonds_accepted": 1, "angle_from_the_leaving_atom": 84}, {"atoms": "Si2–F8", "group": "F", "length_ang": 1.599, "bond_order": 0.64, "charge": -0.56, "hydrogen_bonds_accepted": 0, "angle_from_the_leaving_atom": 80}]}, {"point": "the products' complex", "molecules": "Si₂H₃OF₃ + SiH₄O + H₃O⁺ + 3 H₂O", "free_energy_at_25_C_kJ_per_mol": {"ωB97M-V": 32.4, "PBE0-D3(BJ)": 39.9, "r²SCAN-D4": 35.8, "LC-ωPBE-D3(BJ)": 40.2, "CCSD(T)": 31.0, "ωB97M-V in C-PCM": 34.9}, "energy_without_thermal_terms_by_ωB97M-V_kJ_per_mol": -35.3, "centre": "Si2", "centre's_charge": 2.13, "centre's_neighbours": [{"atoms": "Si2–O6", "group": "OH(Si), which leaves", "length_ang": 3.197, "bond_order": 0, "charge": -0.87, "hydrogen_bonds_accepted": 1}, {"atoms": "Si2–F1", "group": "F", "length_ang": 1.589, "bond_order": 0.66, "charge": -0.57, "hydrogen_bonds_accepted": 0}, {"atoms": "Si2–F3", "group": "F", "length_ang": 1.583, "bond_order": 0.66, "charge": -0.56, "hydrogen_bonds_accepted": 0}, {"atoms": "Si2–O4", "group": "O(Si)", "length_ang": 1.572, "bond_order": 0.81, "charge": -1.01, "hydrogen_bonds_accepted": 0}, {"atoms": "Si2–F8", "group": "F", "length_ang": 1.585, "bond_order": 0.66, "charge": -0.56, "hydrogen_bonds_accepted": 0}]}], "barrier": {"at_25_C_kJ_per_mol": {"ωB97M-V": 47.5, "PBE0-D3(BJ)": 55.6, "r²SCAN-D4": 50.1, "LC-ωPBE-D3(BJ)": 53.2, "CCSD(T)": 59.3, "ωB97M-V in C-PCM": 70.6}, "range_over_the_methods_kJ_per_mol": 23.1, "that_range_as_percent_of_ωB97M-V's_barrier": 49, "by_ωB97M-V_it_runs": "from the separate reactants to saddle 1", "its_parts_by_ωB97M-V_kJ_per_mol": {"energy_in_a_vacuum": 71.7, "the_continuum": -97.3, "zero_point_energy": 13.6, "thermal_enthalpy": -1.5, "minus_T_times_entropy": 61.0}, "the_same_rise_by_the_structures'_B3LYP-D4_kJ_per_mol": 61.2}, "rates": [{"celsius": 25, "barrier_by_ωB97M-V_kJ_per_mol": 47.5, "log10_of_the_rate_per_second_with_1_mol_per_L_of_etchant_with_its_parts_together": {"ωB97M-V": 4.5, "PBE0-D3(BJ)": 3.1, "r²SCAN-D4": 4.0, "LC-ωPBE-D3(BJ)": 3.5, "CCSD(T)": 2.4, "ωB97M-V in C-PCM": 0.4}}, {"celsius": 80, "barrier_by_ωB97M-V_kJ_per_mol": 58.6, "log10_of_the_rate_per_second_with_1_mol_per_L_of_etchant_with_its_parts_together": {"ωB97M-V": 4.2, "PBE0-D3(BJ)": 3.0, "r²SCAN-D4": 3.9, "LC-ωPBE-D3(BJ)": 3.4, "CCSD(T)": 2.5, "ωB97M-V in C-PCM": 0.8}}], "net_reaction": {"about": "That bond's reaction with the neutral reagent, between separate molecules in the continuum with no explicit water, each at 1 mol/L but for water, which is pure. Against eight measured equilibria, ωB97M-V's net reactions are 28 kJ/mol (109%) too favourable for the four in which HF replaces a borate's OH, and 6 (47%) off on average for the rest. Against the NBS tables (Wagman et al., J. Phys. Chem. Ref. Data 11, Suppl. 2, 1982), ωB97M-V in SMD hydrates a lone HF 14 kJ/mol (43%) too weakly, and a water 4 kJ/mol (16%) too strongly, which by itself makes the side with HF too high.", "smiles": "F + F[Si](F)(O[SiH3])O[SiH3] >> F[Si](F)(F)O[SiH3] + O[SiH3]", "free_energy_at_25_C_kJ_per_mol": {"ωB97M-V": -13.7, "PBE0-D3(BJ)": -11.6, "r²SCAN-D4": -17.3, "LC-ωPBE-D3(BJ)": -9.1, "CCSD(T)": -13.4, "ωB97M-V in C-PCM": -10.6}, "energy_without_thermal_terms_by_ωB97M-V_kJ_per_mol": -11.5}, "other_saddles_or_held_points": {"about": "These are the structures' own B3LYP-D4 energies, with no thermal terms, above the reactants' complex. None is on the paths above.", "list": [{"between": ["the products' complex", "intermediate 1"], "is_a_saddle": true, "energy_kJ_per_mol": 41.0, "changing_bonds_ang": ["Si–O 2.16", "O–H 1.07", "O–H 1.42"]}]}, "starts_in_the_search": 9771, "series": ["Si–OSiH₃, with F or OSiH₃ on the centre, in which what changes is the number of OSiH₃ groups on the centre", "Si(OSiH₃)–OSiH₃, with OH or F on the centre, in which what changes is the number of F groups on the centre", "Si(OSiH₃)F₂–OSiH₃ with each etchant"], "structures_ang": {"the separate cluster": ["F 0.261 2.665 0.626", "Si -0.542 1.388 0.104", "F -1.991 1.951 -0.260", "O 0.155 0.840 -1.214", "Si 0.895 -0.224 -2.245", "O -0.681 0.331 1.283", "Si -0.407 -1.057 2.145", "H 0.279 -0.064 -3.579", "H 0.693 -1.600 -1.737", "H 2.336 0.105 -2.293", "H 0.588 -1.880 1.422", "H 0.105 -0.674 3.479", "H -1.691 -1.781 2.269"], "the reactants' complex": ["F 0.579 -2.314 0.730", "Si 1.594 -1.097 0.509", "F 3.032 -1.725 0.812", "O 1.521 -0.616 -1.004", "Si 1.838 -0.706 -2.630", "O 1.263 0.044 1.560", "Si 1.565 1.302 2.596", "F -1.491 1.901 1.457", "O -0.488 2.123 -0.848", "O -1.357 0.240 -2.158", "O -2.122 -0.322 1.916", "O -2.055 -1.694 -0.387", "H 1.609 0.632 -3.210", "H 3.253 -1.107 -2.803", "H 0.946 -1.713 -3.242", "H 0.551 1.264 3.669", "H 1.498 2.571 1.840", "H 2.921 1.120 3.164", "H -1.379 -2.389 -0.311", "H -0.874 1.281 -1.435", "H -0.860 2.050 0.093", "H 0.481 2.043 -0.789", "H -2.153 0.499 -2.649", "H -1.633 -0.493 -1.547", "H -1.483 -0.738 2.518", "H -1.770 0.863 1.676", "H -2.105 -0.859 1.074", "H -2.882 -2.159 -0.599"], "saddle 1": ["F 1.215 -1.819 2.103", "Si 2.175 -0.890 1.190", "F 3.545 -1.730 1.566", "O 2.207 -1.193 -0.404", "Si 1.343 -1.036 -1.802", "O 2.662 0.531 1.804", "Si 2.174 2.069 2.146", "F 0.412 0.051 0.824", "O -0.727 1.995 -0.423", "O -2.158 0.946 -2.104", "O -1.772 -1.066 1.280", "O -2.765 -1.501 -1.022", "H 0.016 -1.679 -1.669", "H 1.181 0.392 -2.156", "H 2.120 -1.722 -2.860", "H 1.010 2.057 3.063", "H 1.825 2.791 0.900", "H 3.317 2.743 2.803", "H -2.302 -2.214 -1.497", "H -1.378 1.535 -1.194", "H -0.232 1.265 0.057", "H -0.059 2.553 -0.861", "H -2.435 0.058 -1.764", "H -2.976 1.453 -2.238", "H -1.657 -1.894 1.782", "H -0.850 -0.646 1.129", "H -2.186 -1.293 0.359", "H -3.704 -1.755 -1.011"], "intermediate 1": ["F 0.626 -2.738 0.948", "Si 0.973 -1.068 0.862", "F 1.351 0.580 0.838", "O 0.920 -1.113 -0.812", "Si 0.759 -2.433 -1.835", "O -0.441 -0.721 1.707", "Si -1.542 -1.775 2.418", "F 2.377 -1.355 1.644", "O -1.353 1.671 1.472", "O -1.822 1.938 -1.043", "O 2.146 2.685 -0.773", "O 0.524 1.197 -2.021", "H -0.560 -3.078 -1.659", "H 0.860 -1.868 -3.199", "H 1.854 -3.400 -1.606", "H -0.867 -2.615 3.429", "H -2.209 -2.605 1.394", "H -2.533 -0.892 3.072", "H 2.205 2.095 0.002", "H -0.924 0.744 1.591", "H -1.553 1.809 0.474", "H -0.710 2.349 1.752", "H -2.083 2.841 -1.294", "H -2.557 1.365 -1.325", "H 1.206 1.862 -1.605", "H 3.044 2.729 -1.139", "H -0.391 1.488 -1.717", "H 0.701 0.308 -1.574"], "saddle 2": ["F 1.328 0.551 0.065", "Si -0.141 0.407 0.744", "F -0.484 2.026 0.316", "O -0.433 0.687 2.329", "Si -0.873 1.919 3.345", "O 0.233 -1.304 1.138", "Si 0.112 -2.016 2.659", "F -1.323 -0.095 -0.266", "O 0.012 2.765 -2.249", "O 1.102 0.763 -3.225", "O 0.948 -2.684 -0.714", "O -0.321 -1.322 -2.637", "H -0.918 1.343 4.708", "H -2.209 2.438 2.971", "H 0.128 3.009 3.289", "H -1.273 -1.938 3.166", "H 1.065 -1.404 3.607", "H 0.482 -3.431 2.425", "H 0.615 -2.005 0.210", "H -0.828 2.977 -2.688", "H -1.055 -0.992 -2.085", "H -0.217 2.572 -1.312", "H 0.608 1.627 -2.822", "H 1.181 0.868 -4.191", "H 1.914 -2.633 -0.821", "H 0.542 -2.279 -1.532", "H -0.732 -1.781 -3.388", "H 0.537 -0.067 -3.043"], "intermediate 2": ["F -0.389 -0.215 -1.232", "Si 0.489 -0.673 0.048", "F 1.925 -0.329 -0.776", "O 0.892 -2.222 0.347", "Si 2.118 -3.304 0.056", "O -1.091 -1.002 0.935", "Si -1.546 -2.469 1.671", "F 0.793 0.508 1.123", "O 1.946 1.899 -2.378", "O -0.190 3.078 -1.879", "O -2.663 0.927 1.005", "O -0.740 2.871 0.624", "H 2.297 -3.478 -1.403", "H 3.374 -2.818 0.670", "H 1.704 -4.580 0.677", "H -1.641 -3.532 0.654", "H -2.879 -2.169 2.237", "H -0.589 -2.807 2.741", "H -1.785 -0.193 0.963", "H 2.045 1.107 -1.807", "H 0.725 2.568 -2.079", "H 2.716 2.461 -2.192", "H -0.416 3.001 -0.881", "H -0.900 2.639 -2.382", "H -3.285 0.899 0.260", "H -2.103 1.727 0.859", "H -0.018 2.377 1.055", "H -0.790 3.727 1.082"], "saddle 3": ["F -2.100 -2.117 -1.002", "Si -1.211 -1.411 0.124", "F -1.648 -2.340 1.378", "O -1.641 0.041 0.672", "Si -2.228 1.513 0.125", "O -0.555 -0.257 -1.686", "Si -0.962 -0.521 -3.293", "F 0.339 -1.802 0.107", "O 2.937 -1.658 1.476", "O 1.503 1.280 -0.996", "O -0.038 0.814 2.972", "O 2.080 0.756 1.531", "H -2.967 2.092 1.266", "H -3.129 1.288 -1.024", "H -1.095 2.386 -0.247", "H -0.238 0.486 -4.101", "H -2.424 -0.356 -3.428", "H -0.561 -1.888 -3.693", "H -0.751 0.398 2.454", "H 2.182 -2.187 1.167", "H 3.166 -2.023 2.347", "H 0.247 0.306 -1.487", "H 1.248 2.210 -1.119", "H 2.298 1.157 -1.542", "H 2.437 -0.208 1.537", "H 0.043 0.280 3.779", "H 1.227 0.779 2.106", "H 1.839 0.982 0.578"], "the products' complex": ["F 1.681 -1.142 -3.095", "Si 1.313 -0.819 -1.583", "F -0.214 -1.211 -1.432", "O 1.662 0.671 -1.222", "Si 1.709 2.332 -1.249", "O 0.390 -0.262 1.427", "Si 1.714 0.220 2.310", "F 2.143 -1.844 -0.704", "O -1.297 1.542 -2.032", "O -1.704 0.896 0.436", "O -0.807 -2.653 1.469", "O -3.052 -1.260 0.608", "H 3.059 2.717 -0.782", "H 1.492 2.799 -2.633", "H 0.682 2.859 -0.331", "H 1.986 1.615 1.902", "H 1.424 0.161 3.764", "H 2.882 -0.642 2.010", "H 0.020 -1.182 1.520", "H -1.712 0.908 -2.638", "H -2.319 0.064 0.453", "H -1.678 2.403 -2.268", "H -0.825 0.559 0.816", "H -1.555 1.159 -0.539", "H -0.408 -3.282 0.846", "H -0.879 -3.134 2.309", "H -2.331 -1.876 0.881", "H -3.375 -1.598 -0.242"]}, "run_times": ["search by a learned potential (OrbMol-v2) plus a model of solvation (28 atoms): 767 s on 32 vCPUs (AMD EPYC).", "convergence of saddles, with the descents to their ends, by B3LYP-D4 in C-PCM water, in PySCF, 4 runs (28 atoms): 701 to 2,004 s each on 8 vCPUs (AMD EPYC).", "relaxation of the lowest candidates by B3LYP-D4 in C-PCM water, in PySCF, 4 runs (28 atoms): 473 to 796 s each on 8 vCPUs (AMD EPYC).", "vibrations by B3LYP-D4 in C-PCM water, in PySCF, 7 runs (28 atoms): 465 to 733 s each on 32 vCPUs (AMD EPYC, Intel Xeon).", "search by a learned potential (OrbMol-v2) plus a model of solvation, 2 runs (13 to 15 atoms): 125 to 392 s each on 16 vCPUs (AMD EPYC).", "relaxation of the lowest candidates by B3LYP-D4 in C-PCM water, in PySCF, 5 runs (2 to 15 atoms): 12 to 272 s each on 4 vCPUs (AMD EPYC, Intel Xeon).", "vibrations by B3LYP-D4 in C-PCM water, in PySCF (13 atoms): 110 s on 16 vCPUs (Intel Xeon).", "vibrations by B3LYP-D4 in C-PCM water, in PySCF, 4 runs (2 to 15 atoms): 7 to 311 s each on 4 vCPUs (AMD EPYC).", "search by a learned potential (OrbMol-v2) plus a model of solvation, 3 runs (2 to 9 atoms): 11 to 175 s each on 4 vCPUs (AMD EPYC).", "def2-TZVPD single points in PySCF, in four functionals in SMD water, and in ωB97M-V also in C-PCM and a vacuum, 7 runs (28 atoms): 421 to 820 s each on 8 vCPUs (AMD EPYC, Intel Xeon).", "def2-TZVPD single points in PySCF, in four functionals in SMD water, and in ωB97M-V also in C-PCM and a vacuum, 5 runs (2 to 15 atoms): 11 to 170 s each on 4 vCPUs (AMD EPYC)."]}